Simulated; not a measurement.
{"formula": "Mg7Si8O22(O2)", "space_group": "C2/m", "property": "Bader charges", "method": {"name": "r²SCAN, with Bader's analysis of the density", "program": "our DFT code", "known_error": "In our tests on over 100 crystals, our DFT code's and VASP's mean charges of an element differed by 0.01 e in the median, and by about 0.3 e at most, in perchlorates, where our DFT code's match a calculation with all the electrons."}, "notes": ["Sites are numbered by element in the order of the structure's list, and are given only where an element's atoms differ by 0.05 e or more.", "A Bader charge is not an oxidation state: in a salt it's usually smaller, and in an alloy it also counts how the atoms share the space.", "Our own script averages the atoms' charges, and gives any maximum of the density on a bond between two like atoms of a non-metal or metalloid to those atoms.", "The remaining notes are on the crystal's structure and ground state.", "The gap in r²SCAN is typically 20 to 30% too narrow, by our tests."], "values": {"mean_charges_e": {"Mg": 1.77, "Si": 3.34, "O": -1.63}, "charges_of_unlike_sites_e": {"O1": -0.88, "O2": -1.68, "O3": -1.7, "O4": -1.68, "O5": -1.71, "O6": -1.7, "O7": -1.69}, "mean_basin_volumes_Å3": {"Mg": 4.8, "Si": 2.8, "O": 16.1}}, "structure": {"cell": {"a": 9.611, "b": 18.12, "c": 5.268, "beta": 100.28}, "sites": [["Mg", "2a", 0, 0, 0], ["Mg", "4g", 0, 0.1799, 0], ["Mg", "4h", 0, 0.0999, 0.5], ["Mg", "4h", 0, 0.2638, 0.5], ["Si", "8j", 0.2062, 0.3288, 0.2451], ["Si", "8j", 0.2179, 0.4155, 0.7543], ["O", "4i", 0.0673, 0, 0.6089], ["O", "4i", 0.3351, 0, 0.2918], ["O", "8j", 0.1119, 0.0896, 0.1893], ["O", "8j", 0.1178, 0.254, 0.2207], ["O", "8j", 0.1221, 0.1786, 0.7038], ["O", "8j", 0.1526, 0.3654, 0.5018], ["O", "8j", 0.157, 0.3822, -0.0025]], "relaxed_in": "r²SCAN", "starting_structure": "a calculated one from the Alexandria database"}, "ground_state": {"method": "r²SCAN", "program": "our DFT code", "energy_above_hull_meV_per_atom": 50, "magnetic_order": "none"}, "notes_on_the_results": {"notes": ["The basins leave out 2% of the cell, where the density is under 0.001 electrons per bohr³."]}, "run_times": {"this_property": ["Our DFT code, r²SCAN single point with Bader charges (39 atoms, 105 k-points): 20 s on 16 vCPUs (AMD EPYC)."]}}